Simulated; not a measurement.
{"formula": "VAl10", "space_group": "Fd-3m", "property": "lattice thermal conductivity", "of": {"temperature_K": 600}, "method": {"name": "the phonons' Boltzmann equation with three-phonon, four-phonon and isotope scattering but none by electrons, and wave-like tunnelling between branches, on forces from r²SCAN", "program": "The DFT code, phono3py 4.13 and FourPhonon 1.3, with our own scripts for the force constants", "known_error": "In our test on six metals, against the lattice's part in published calculations that have the electrons' scattering, three came within 15% and three were about 2 to 4 times too high, and four carbides and nitrides that we checked for their high values were 4 to 9 times too high."}, "notes": ["The conductivity is a mean over directions, for the perfect lattice as it is at 0 K, whether or not that survives to this temperature.", "The force constants were fitted to the forces in 24 randomly displaced supercells, without the long-range forces of Born charges, which need a gap.", "In r²SCAN the crystal has no gap, or one of under 0.1 eV. Heat that electrons carry, which is most of a good metal's, is left out, and so is their scattering of phonons. In our test, InAs, InSb and black phosphorus, whose calculated gaps are under 0.1 eV, came within 13% of their measured conductivities. Cu, TiC and θ-TaN came within 15% of the lattice's part in published calculations that have that scattering, but W was 4 times as high. Al was about 2 to 3.5 times as high as published even without it. TiN, HfN, TaC and NbC, which were checked for their high values, were 4 to 9 times as high as published lattice parts.", "The strongest bonds set the cubic forces' share, which says little of a loosely held atom.", "The carriers' medians are weighted by the heat that each mode carries, and that of the free path needn't be the product of the other two. These medians follow whichever modes still carry the heat, so more scattering can raise them.", "Branches are counted from the lowest at each wavevector.", "The phonons' mesh has 125 wavevectors, and a listed mode's share of the heat is that of all its equivalent wavevectors together. The modes nearest Γ also stand for the longer waves that the mesh misses, so their shares, and those of the lowest frequencies, depend on the mesh.", "Tunnelling between branches is in the conductivity, and is left out of the shares of the heat and of the medians. Tunnelling isn't calculated again for any figure in grains, with one isotope or without four-phonon scattering.", "The grains' walls are taken to scatter every phonon.", "The heat capacity and the diffusivity too are the vibrations' alone.", "The supercells' electrons are smeared by 0.2 eV, which weakens any anomaly that comes from the Fermi surface.", "Wavevectors q are in the reciprocal axes of the conventional cell."], "caution": "Some of these results are doubtful; see the notes after them.", "values": {"conductivity_W_per_m_K": 1.4, "isotopically_pure_conductivity_W_per_m_K": 1.4, "conductivity_in_100_nm_grains_W_per_m_K": 1.3, "lattice_thermal_diffusivity_mm2_per_s": 0.59, "isochoric_heat_capacity_MJ_per_m3_K": 2.39, "heat_carriers": {"median_free_path_nm": 9.2, "median_speed_km_per_s": 3.9, "median_lifetime_ps": 1.8, "percent_of_heat_capacity_that_carries_half_the_heat": 0.34}, "frequency_below_which_heat_is_carried_cm-1": {"50%": 64, "90%": 251}, "percent_of_heat_by_frequency_cm-1": {"0 to 50": 20, "50 to 100": 53, "100 to 150": 7, "150 to 200": 6, "200 to 250": 4, "250 to 300": 5, "300 to 350": 2, "over 350": 3}, "percent_of_heat_by_branch": {"1": 20, "2": 22, "3": 30, "4": 0, "5": 0, "6": 0, "7 to 132": 27}, "modes_that_carry_the_most_heat": [{"branch": 3, "at": "q = (1/5, 1/5, 1/5)", "equivalent_wavevectors": 8, "frequency_cm-1": 64, "speed_km_per_s": 7.5, "lifetime_ps": 4.3, "percent_of_heat": 22.7}, {"branch": 3, "at": "q = (2/5, 0, 0)", "equivalent_wavevectors": 6, "frequency_cm-1": 65, "speed_km_per_s": 6.7, "lifetime_ps": 2.1, "percent_of_heat": 6.1}, {"branch": 1, "at": "q = (3/5, 1/5, 1/5)", "equivalent_wavevectors": 24, "frequency_cm-1": 64, "speed_km_per_s": 4.1, "lifetime_ps": 1.7, "percent_of_heat": 5.7}, {"branch": 2, "at": "q = (2/5, 2/5, 0)", "equivalent_wavevectors": 12, "frequency_cm-1": 61, "speed_km_per_s": 4.2, "lifetime_ps": 2.9, "percent_of_heat": 5.6}, {"branch": 1, "at": "q = (2/5, 0, 0)", "equivalent_wavevectors": 6, "frequency_cm-1": 44, "speed_km_per_s": 4.4, "lifetime_ps": 4.1, "percent_of_heat": 5.3}, {"branch": 2, "at": "q = (2/5, 0, 0)", "equivalent_wavevectors": 6, "frequency_cm-1": 44, "speed_km_per_s": 4.4, "lifetime_ps": 4.1, "percent_of_heat": 5.3}, {"branch": 2, "at": "q = (1/5, 1/5, 1/5)", "equivalent_wavevectors": 8, "frequency_cm-1": 32, "speed_km_per_s": 3.8, "lifetime_ps": 2.8, "percent_of_heat": 3.7}, {"branch": 1, "at": "q = (1/5, 1/5, 1/5)", "equivalent_wavevectors": 8, "frequency_cm-1": 32, "speed_km_per_s": 3.8, "lifetime_ps": 2.8, "percent_of_heat": 3.7}], "heat_capacity_weighted_anharmonic_linewidth_percent_of_frequency": 5.7, "that_linewidth_without_four_phonon_scattering_percent": 3.8, "cubic_forces_at_classical_thermal_displacements_percent_of_harmonic": 24, "four_phonon_percent_of_heat_carrying_phonons_scattering": 12, "tunnelling_percent_of_conductivity": 51}, "structure": {"origin_choice": 2, "cell": {"a": 14.339}, "sites": [["V", "16c", 0, 0, 0], ["Al", "16d", 0.5, 0.5, 0.5], ["Al", "48f", 0.2649, 0.125, 0.125], ["Al", "96g", 0.0597, 0.0597, 0.8233]], "relaxed_in": "r²SCAN", "starting_structure": "a calculated one from the Materials Project"}, "ground_state": {"method": "r²SCAN", "program": "dft", "energy_above_hull_meV_per_atom": 25, "magnetic_order": "none"}, "notes_on_the_results": {"notes": ["The conductivity would be 9% higher without four-phonon scattering, and unchanged in the relaxation-time approximation.", "Our own correction for the longest sound waves, which phono3py's mesh samples poorly, gives 10% of the conductivity.", "At 600 K its phonons are strongly damped. Heat then also shifts their frequencies, which is left out, and can change the value by a third or more.", "A separate calculation of its harmonic spectrum, by frozen waves, found no imaginary mode at its own wavevectors."]}, "run_times": {"this_property": ["Drawing of randomly displaced supercells: 2 s on 4 vCPUs (AMD EPYC).", "r²SCAN single point, 28 runs: from 44 s (132 atoms, 12 k-points) to 2.4 min (220 atoms, 12 k-points) on 16 vCPUs (AMD EPYC), summing to 40 min.", "phono3py and FourPhonon, phonon Boltzmann transport with three-phonon scattering and randomly sampled four-phonon processes, after a fit of force constants to given forces (44 atoms, 125 three-phonon q-points): 2.8 min on 16 vCPUs (AMD EPYC).", "Together these used 11 vCPU-hours."]}}